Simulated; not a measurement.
{"formula": "RbAgS", "space_group": "Cmcm", "property": "refractive index and optical absorption", "method": {"name": "r²SCAN+rVV10 by independent particles, moved to HSE06's gap, without excitons, local fields, phonons or spin–orbit coupling", "program": "dft", "known_error": "In our tests on 54 crystals with direct gaps over 1.2 eV, it missed the refractive index measured below the gap by 3% on average, while Abbe numbers were about a quarter too high, and absorption near the edge was often only half the measured."}, "notes": ["The onsets share the error of HSE06's gap. In our tests on 80 compounds of Cu or Ag, HSE06 missed the measured gap by 0.35 eV on average, and was usually too narrow.", "Coordinates of k are in the reciprocal axes of the conventional cell.", "The remaining notes are on the crystal's structure and ground state.", "r²SCAN+rVV10 puts Cu's and Ag's filled d levels too high, so such a compound's gap is typically 0.6 to 1.1 eV too narrow, and can close."], "values": {"refractive_index_at_long_wavelengths": 2.08, "electronic_permittivity": 4.35, "refractive_index_at_589_nm": 2.18, "refractive_index_at_589_nm_by_polarisation": {"along a": 2.01, "along b": 2.25, "along c": 2.28}, "birefringence_at_long_wavelengths": 0.229, "birefringence_at_589_nm": 0.271, "abbe_number": 15, "onset_of_direct_absorption_at_1_per_μm_eV": 3.79, "onset_above_band_gap_eV": 0.77, "onset_of_direct_absorption_at_10_per_μm_eV": 4.05, "direct_absorption_at_589_nm_per_μm": 0, "efficiency_of_an_ideal_solar_cell_0.5_μm_thick_by_direct_absorption_percent": 0.3}, "structure": {"cell": {"a": 6.591, "b": 8.298, "c": 6.242}, "sites": [["Rb", "4c", 0, 0.3744, 0.25], ["Ag", "4a", 0, 0, 0], ["S", "4c", 0, 0.7858, 0.25]], "relaxed_in": "r²SCAN+rVV10", "starting_structure": "a calculated one from the Open Quantum Materials Database"}, "ground_state": {"method": "r²SCAN+rVV10", "program": "dft", "energy_above_hull_meV_per_atom": 0, "magnetic_order": "none"}, "notes_on_the_results": {"notes": ["Every transition is moved up by 0.67 eV, which makes the least direct gap 3.42 eV, as in HSE06. The band gap in HSE06 is 3.02 eV, and without phonons nothing is absorbed between the two.", "The transition across r²SCAN+rVV10's least direct gap, at a point near k = (0, 0.17, 0), is forbidden or nearly so: its Kane energy 2|p|²/m is under 0.01 eV. The first transition at that point whose mean Kane energy is 1 eV or more lies 0.38 eV higher.", "Direct absorption that is under 1 per μm, but can still matter in a thick piece, begins at the least direct gap of 3.42 eV.", "Some polarisation reaches 1 per μm at 3.75 eV, and at 3.84 eV all of them do, a spread of 0.09 eV. By axis, it is first reached at 3.75 eV along a, 3.84 eV along b and 3.79 eV along c.", "Up to 10 eV, the mean ε₂, smoothed by 0.1 eV, has a peak of 8.7 at 5.4 eV.", "Sunlight (AM1.5G) offers 1.8 mA/cm² above the band gap of 3.02 eV, of which a film 500 nm thick on a mirror, with no reflection at its front, absorbs 0.1 by direct transitions. With only the radiative loss of a perfect absorber with that gap, a film's efficiency would be 0.3%. With so indirect a gap a real film also absorbs with a phonon's help, as silicon does, and could be far more efficient.", "The remaining notes are on the crystal's structure and ground state.", "An estimate puts this formula's other structure higher. It rests on a stored DFT result in the DFT code's r²SCAN, shifted by a fit to the scale of the DFT code's r²SCAN+rVV10. Only the shift depends on a structure that a learned potential relaxed."]}, "run_times": {"this_property": ["HSE06 single point with band energies (6 atoms, 64 k-points, bands at 2 k-points): 12 s on 16 vCPUs (Intel Xeon).", "r²SCAN+rVV10 single point with independent-particle optics (6 atoms, 108 k-points, 65 bands, k·p interpolation between the k-points): 33 s on 4 vCPUs (Intel Xeon).", "r²SCAN+rVV10 single point with independent-particle optics (6 atoms, 108 k-points, 1 k-point for the optics, 14 empty bands): 15 s on 4 vCPUs (Intel Xeon).", "Together these used 6.4 vCPU-minutes."]}}